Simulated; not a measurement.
{"formula": "C2H10N2O6P2Zn2", "space_group": "P2_1/c", "property": "point defect", "of": {"defect": "H vacancy", "site": ["H", "4e", 0.141, 0.5818, 0.9278]}, "method": {"name": "HSE06 supercell at one k-point, with the atoms held where r²SCAN+rVV10 left them after a search in PBEsol, and corrected for its size", "program": "VASP 6.6.1, with our DFT code for the band gap and the permittivities, and pydefect 0.10.1 for the correction"}, "notes": ["Charges from +3 to −1 were calculated, in a supercell of 96 atoms whose images lie 8.5 Å apart. There, at one mean-value k-point, away from Γ, VASP relaxed ten defect structures with PBEsol, and then, with r²SCAN+rVV10, the best at each charge that the defect held. A relaxation stops, often at its first step in the second functional, once it is predicted to gain under 4 meV more in the first or 8 meV in the second, and that gain is counted. One that runs out of steps may have up to 50 meV left. The size correction (after Kumagai and Oba) uses a static permittivity of 4.1 to 5.3 by axis. Of three sites it is on the one that is lowest at a charge of +1, by 0.01 and 0.11 eV in PBEsol. Its other charges were started only there, and on another site its levels may differ. Of the five sites that H has, only three were calculated.", "The remaining notes are on the crystal's structure and ground state.", "The gap in r²SCAN+rVV10 is typically 20 to 30% too narrow, by our tests."], "caution": "Some of these results are doubtful; see the notes after them.", "structure": {"cell": {"a": 5.862, "b": 10.889, "c": 8.49, "beta": 118.88}, "sites": [["N", "4e", 0.1849, 0.1095, 0.4292], ["H", "4e", 0.0888, 0.1873, 0.4328], ["H", "4e", 0.1505, -0.0002, 0.7054], ["H", "4e", 0.141, 0.5818, 0.9278], ["H", "4e", 0.3524, 0.1076, 0.5506], ["H", "4e", 0.3836, 0.6423, 0.463], ["Zn", "4e", 0.276, 0.1203, 0.2317], ["C", "4e", 0.0305, 0.0005, 0.4224], ["P", "4e", 0.3071, 0.6541, 0.5958], ["O", "4e", 0.0101, 0.6658, 0.4998], ["O", "4e", 0.4042, 0.5404, 0.7151], ["O", "4e", 0.433, 0.7304, 0.2047]], "relaxed_in": "r²SCAN+rVV10", "starting_structure": "a measured one from the Crystallography Open Database"}, "values": {"host_band_gap_eV": 7.09, "stable_charges": [1, 0, -1], "further_charges_may_be_stable": true, "transition_levels": [{"charges": "+1/0", "above_valence_band_eV": 3.0, "below_conduction_band_eV": 4.1}, {"charges": "0/-1", "above_valence_band_eV": 5.23, "below_conduction_band_eV": 1.87}]}, "ground_state": {"method": "r²SCAN+rVV10", "program": "our DFT code", "energy_above_hull_meV_per_atom": 76, "magnetic_order": "none"}, "notes_on_the_results": {"notes": ["VASP then ran HSE06 on three of the defect's structures and on the perfect cell, with the atoms held. Those are the states that were stable in r²SCAN or might become so, and the hybrid hasn't tested any other charge. The valence-band top is the perfect cell's highest level, moved by r²SCAN's step from its k-point to the true top, and the gap of 7.1 eV is HSE06's by our DFT code.", "As the Fermi level rises through the gap, the defect's charge seems to go from +1 to 0, then −1. (+1/0) lies 3.00 eV above the valence-band top and 4.10 eV below the conduction-band bottom. (0/−1) lies 5.23 eV above the valence-band top and 1.87 eV below the conduction-band bottom.", "Counting from the valence-band top, the study from r²SCAN+rVV10's energies, in the same gap, has (+1/0) at 2.79 eV; (0/−1) at 5.12 eV.", "At a charge of +1, its nearest C (at first 1.09 Å away) moves about 0.35 Å outwards, and one H and one O have formed a bond of 0.99 Å. At a charge of 0, with one unpaired electron and 78% of the atoms' spin on one C, its nearest C (at first 1.09 Å away) moves about 0.2 Å outwards. At a charge of −1, its nearest C (at first 1.09 Å away) moves about 0.2 Å inwards.", "The study in r²SCAN has these doubts, which the hybrid hasn't tested. A separate search, for the crystal's doping limits, found this defect lower, with a formation energy at the valence-band top of 5.26 eV at a charge of −1, though perhaps on another site. So a stable charge or a level may be missing or wrong here.", "HSE06 often makes so wide a gap too narrow, by a few tenths of an eV or, in the widest, by over 2 eV, so levels may lie further from one edge or both than is given, and one just inside the true gap may be missed."], "on_the_method": {"known_error": "This sort of defect wasn't checked systematically, but donors' levels deeper than 0.1 eV were 0.3 eV from measured ones on average, and anion vacancies' 0.5 eV."}}, "run_times": {"this_property": ["Our DFT code, r²SCAN single point, 2 runs (48 atoms): 8 s (24 k-points) and 17 s (80 k-points) on 16 vCPUs (AMD EPYC).", "Our DFT code, r²SCAN single point with band energies, 2 runs (48 atoms, 24 k-points): 10 s (bands at 17 k-points) and 23 s (bands at 79 k-points) on 16 vCPUs (AMD EPYC).", "Our DFT code, HSE06 single point with band energies (48 atoms, 12 k-points, bands at 2 k-points): 3.9 min on 16 vCPUs (Intel Xeon).", "Our DFT code, r²SCAN single point with band energies (48 atoms, 40 k-points, bands at 4 k-points): 18 s on 16 vCPUs (Intel Xeon).", "Our DFT code, r²SCAN DFPT Γ-point phonons, permittivity and Born charges with their ground state (48 atoms, 24 k-points, further k-points of its own for the field's response): 2.9 min on 16 vCPUs (Intel Xeon).", "pydefect, finite-size charge corrections, 11 runs: 2 to 4 s each on 4 vCPUs, summing to 30 s.", "Its runs, timed or not, include those on the perfect crystal, and the semilocal search for the defect's structures."]}}